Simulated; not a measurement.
{"what": "The least recoil energy that knocks Si off a surface, as in sputtering and in the ion step of plasma atomic layer etching", "surface": "Si(100)-(2×1), with one H on each dimer atom, then modified (added HF: 3 in the cell, or 2.5 per nm²)", "kick": "It's given to the Si atom, and not to the ligands that hang on it, along the outward normal.", "series": "Other records change the material, its ending, the modifier, its coverage, the kicked atoms or the angle.", "method": "Born–Oppenheimer molecular dynamics in plane-wave PAW DFT, with r²SCAN in VASP, a cutoff of 400 eV and no dipole correction. It has a shifted 2×2 mesh, Gaussian smearing of 0.08 eV, whose free energy it follows, and the PAW files F, H and Si.", "search": "The kicked atoms are given one common velocity, and the rest start still, at 0 K. Velocity Verlet moves them on VASP's forces, with no thermostat and a time step that keeps each move under about 0.1 Å. As bonds stretch, the electrons are solved again from spin-polarised starts, and a lower state is taken. A trial near the threshold then goes back to about where that state became the lower. The energy that it still gains is added to the outward motion of the kicked atoms and their ligands. A trial ends once the leading atom has turned back, or has come clear, with whatever it carries, by 2.5 Å more than the covalent radii's sum and at least 4 Å, or by 0.8 Å less once it's over the whole slab and pulled by under 0.2 eV/Å. One that does neither in 1.6 ps or 700 steps, or that nears the slab's next image, counts as not leaving. One that is clear counts as leaving if it has energy to spare. That is its kinetic energy along the normal, less the binding that remains and the numerical drift of the total energy, of which a hot molecule, or one with atoms that weren't kicked, is charged only its rise's share. The binding comes from the slab and the fragment calculated apart, each neutral and as it stands. Kicks are tried until one that takes it off and one that doesn't lie within 6%. That assumes that a stronger kick never does less, which can fail where the atom runs into others or can take them with it.", "limits": "This is one site and one direction, and counts only the first flight. What leaves is taken to be neutral, and the electrons stay in their lowest state that was found. Their total spin is free to change, which a real flight may be too quick for, and would then cost more. There are no vibrations, which would spread the threshold, and no spin–orbit coupling, which would lower it for a heavy open-shell atom. It isn't the ion energy at which sputtering begins, since an ion passes on only part of its energy, and that has to be turned outwards.", "check_against_measurements": "Three thresholds in r²SCAN were checked against electron-beam damage. A threshold's largest part is the energy to free an atom, which was checked by 24 elements' cohesive energies, without zero-point or spin–orbit terms. In r²SCAN those are a mean of 0.36 eV (6%) off, and the differences between elements 0.51 eV (25%), of which 94% have the right sign. The three thresholds meet the marks that were set beforehand, but those differences miss theirs, of 20%, so a comparison between elemental solids is rough. Si's own cohesive energy is 4.67 eV, 0.2% over its sublimation enthalpy at 298 K (CODATA, 1989). Its bonds to other elements weren't checked.", "slab": "F₃H₂₇Si₅₆, over 118 Å². The slab was cut from the bulk crystal, with 7 atomic layers and an H-capped back. The lowest 2 layers and their H are held. Of the surface before its modification: This is the flat monohydride, whereas a wafer that was last cleaned in HF is rougher and richer in H. The modified layer is the lowest, in r²SCAN+rVV10 in our DFT code, of those that learned potentials proposed after 4,698 trial structures. A plasma leaves a layer that is less ordered, and often thicker. Its lattice is r²SCAN+rVV10's, from our DFT code. Its free atoms were relaxed in r²SCAN in VASP, to a largest force of 0.03 eV/Å.", "threshold_in_r²SCAN": {"no_threshold": "The search was stopped unfinished, for want of computing time. A kick of 10.64 eV took the Si off, as SiF₃. The threshold may be much lower."}, "the_kicked_atoms": {"about": "In r²SCAN, before the kick. Bonds are judged by distance, up to 1.25 times the covalent radii's sum, but none is counted between a compound's cations, and only one for an H on a non-metal. Bader's charges scatter by about 0.1 e between like atoms, and divide a bond between the host's own atoms unreliably.", "kicked_mass_Da": 28.1, "depth_of_the_Si_under_the_highest_atom_Å": 0.93, "bonds_to_the_rest_Å": {"Si–Si": [2.35], "Si–F": [1.59, 1.6, 1.6]}, "in_the_way": "Going straight, a kicked Si would pass 1.29 Å from F 78. They're 1.59 Å apart at rest, and their covalent radii sum to 1.68. That atom is carried off too.", "Bader_charges_e": {"the_kicked_Si": 2.13, "mean_of_the_atoms_that_hold_it": {"F": -0.85, "Si": 0.13}}, "the_slab's_gap_on_these_k_points_eV": 1.87}, "frozen_removal_energy": {"about": "The energy to take the kicked atoms far away with every atom frozen, theirs and the slab's, as single points on the r²SCAN structure. The slab and the free atoms are each neutral, and each the lowest that a few starting spins led to. The other methods start from r²SCAN's electronic states, and only rVV10 has long-range dispersion. Nothing relaxes, so it's more than a desorption energy.", "eV": {"r²SCAN": 16.95, "r²SCAN+rVV10": 17.09, "PBEsol": 16.75, "RPBE": 15.21, "HSE06": 17.2}, "the_methods": "agree that it costs energy", "spread_eV": 1.99, "spread_%_of_r²SCAN's": 11.8, "moments_in_r²SCAN_μB": {"free Si": 2, "the slab that is left": 1.87}}, "trials_in_r²SCAN": [{"kick_eV": 6.384, "outcome": "SiF₃ hadn't come clear when the time ran out, though any bonds to the slab were stretched far or broken", "after_fs": 1051, "steps_calculated": 701, "highest_rise_of_its_centre_with_any_ligands_still_near_it_Å": 2.42, "gained_by_changes_of_spin_state_eV": 0.02, "drift_of_the_total_energy_%_of_the_kick": -0.8}, {"kick_eV": 10.64, "outcome": "SiF₃ leaves", "after_fs": 125, "steps_calculated": 90, "highest_rise_of_its_centre_with_any_ligands_still_near_it_Å": 3.26, "kinetic_energy_along_the_normal_eV": 2.7, "binding_that_remains_eV": 0.13, "spare_eV": 2.55, "gained_by_changes_of_spin_state_eV": 0.07, "drift_of_the_total_energy_%_of_the_kick": 0.7}, {"kick_eV": 17.73, "outcome": "SiF₃ leaves", "after_fs": 90, "steps_calculated": 76, "highest_rise_of_its_centre_with_any_ligands_still_near_it_Å": 3.11, "kinetic_energy_along_the_normal_eV": 4.53, "binding_that_remains_eV": 1.01, "spare_eV": 3.44, "gained_by_changes_of_spin_state_eV": 0.18, "drift_of_the_total_energy_%_of_the_kick": 1.0}, {"kick_eV": 19.73, "outcome": "SiF₃ leaves", "after_fs": 89, "steps_calculated": 74, "highest_rise_of_its_centre_with_any_ligands_still_near_it_Å": 3.22, "kinetic_energy_along_the_normal_eV": 5.03, "binding_that_remains_eV": 0.8, "spare_eV": 4.14, "gained_by_changes_of_spin_state_eV": 0.19, "drift_of_the_total_energy_%_of_the_kick": 1.0}, {"kick_eV": 20.82, "outcome": "SiF₃ leaves, and is so stretched that it may come apart", "after_fs": 92, "steps_calculated": 78, "highest_rise_of_its_centre_with_any_ligands_still_near_it_Å": 3.42, "kinetic_energy_along_the_normal_eV": 5.25, "binding_that_remains_eV": 0.8, "spare_eV": 4.36, "gained_by_changes_of_spin_state_eV": 0.18, "drift_of_the_total_energy_%_of_the_kick": 0.9}, {"kick_eV": 21.96, "outcome": "SiF₃ leaves, and is so stretched that it may come apart", "after_fs": 94, "steps_calculated": 85, "highest_rise_of_its_centre_with_any_ligands_still_near_it_Å": 3.57, "kinetic_energy_along_the_normal_eV": 5.5, "binding_that_remains_eV": 0.87, "spare_eV": 4.54, "gained_by_changes_of_spin_state_eV": 0.2, "drift_of_the_total_energy_%_of_the_kick": 0.9}, {"kick_eV": 24.03, "outcome": "SiF leaves", "after_fs": 112, "steps_calculated": 106, "highest_rise_of_its_centre_with_any_ligands_still_near_it_Å": 4.76, "kinetic_energy_along_the_normal_eV": 3.6, "binding_that_remains_eV": 0.07, "spare_eV": 3.46, "gained_by_changes_of_spin_state_eV": 0.17, "drift_of_the_total_energy_%_of_the_kick": 0.5}], "the_slowest_flight_that_left": {"about": "In r²SCAN, after the kick of 10.64 eV. The rise, the kinetic energy and the pull are along the normal, for the centre of mass of the kicked atoms with any ligands that hung on them, less any that have broken away. Their moment is that within the PAW spheres, which hold only part of it.", "columns": ["fs", "rise_Å", "kinetic_energy_eV", "the_cell's_potential_energy_eV", "pull_back_eV_per_Å", "moment_μB"], "rows": [[18.6, 0.51, 3.24, 4.15, -0.01, 0.44], [36.6, 1.0, 3.25, 6.33, 0.16, 0.0], [56.1, 1.52, 2.98, 6.38, 0.61, 0.0], [75.6, 2.02, 2.81, 5.11, 0.03, 0.4], [95.1, 2.51, 2.78, 4.67, 0.07, 0.49], [116.1, 3.03, 2.73, 6.58, 0.08, 0.4]], "hardest_pull_eV_per_Å": 1.13, "at_a_rise_of_Å": 0.15, "as_SiF₃_comes_clear": {"angle_from_the_normal_deg": 3, "kinetic_energy_of_its_sideways_motion_eV": 0.01, "kinetic_energy_of_its_rotation_and_vibration_eV": 2.65, "kinetic_energy_of_the_slab_eV": 0.38, "largest_move_of_an_atom_of_the_slab_Å": 0.5}}, "tests_of_the_method": {"The frozen removal energy in r²SCAN on a Γ-centred 3×3 mesh": {"eV": 16.95, "difference_eV": 0.0, "difference_%": 0.0}}, "structure": {"about": "In Å, with atoms counted from 0.", "cell": [[10.872, 0.0, 0.0], [0.0, 10.872, 0.0], [0.0, 0.0, 24.7]], "symbols": ["Si", "Si", "Si", "Si", "Si", "Si", "Si", "Si", "Si", "Si", "Si", "Si", "Si", "Si", "Si", "Si", "H", "H", "H", "H", "H", "H", "H", "H", "H", "H", "H", "H", "H", "H", "H", "H", "Si", "Si", "Si", "Si", "Si", "Si", "Si", "Si", "Si", "Si", "Si", "Si", "Si", "Si", "Si", "Si", "Si", "Si", "Si", "Si", "Si", "Si", "Si", "Si", "Si", "Si", "Si", "Si", "Si", "Si", "Si", "Si", "Si", "Si", "Si", "Si", "Si", "Si", "Si", "Si", "H", "H", "H", "H", "H", "F", "F", "H", "F", "H", "H", "H", "H", "H"], "positions": [[5.436, 5.436, 2.928], [8.154, 8.154, 2.928], [5.436, 0.0, 2.928], [8.154, 2.718, 2.928], [0.0, 5.436, 2.928], [2.718, 8.154, 2.928], [0.0, 0.0, 2.928], [2.718, 2.718, 2.928], [9.513, 6.795, 4.287], [1.359, 9.513, 4.287], [9.513, 1.359, 4.287], [1.359, 4.077, 4.287], [4.077, 6.795, 4.287], [6.795, 9.513, 4.287], [4.077, 1.359, 4.287], [6.795, 4.077, 4.287], [4.63, 4.63, 2.006], [6.242, 6.242, 2.006], [7.348, 7.348, 2.006], [8.959, 8.959, 2.006], [4.632, 10.068, 2.0], [6.239, 0.804, 2.0], [7.35, 1.914, 2.0], [8.957, 3.522, 2.0], [0.804, 6.239, 2.0], [10.068, 4.632, 2.0], [3.522, 8.957, 2.0], [1.914, 7.35, 2.0], [0.806, 0.806, 2.006], [10.066, 10.066, 2.006], [1.912, 1.912, 2.006], [3.524, 3.524, 2.006], [8.173, 5.432, 5.651], [-0.003, 8.137, 5.652], [8.142, -0.008, 5.665], [10.856, 2.73, 5.641], [2.691, 5.46, 5.62], [5.45, 8.169, 5.648], [2.722, 10.857, 5.638], [5.455, 2.708, 5.637], [1.363, 6.801, 7.04], [4.096, 9.524, 7.025], [1.322, 1.33, 6.951], [4.054, 4.085, 6.904], [6.829, 6.812, 6.989], [9.471, 9.447, 7.011], [6.81, 1.376, 7.054], [9.522, 4.086, 7.052], [0.057, 5.4, 8.438], [2.736, 8.17, 8.393], [-0.062, -0.027, 8.292], [2.718, 2.703, 8.222], [5.394, 5.469, 8.216], [8.155, 8.102, 8.473], [5.432, 0.024, 8.419], [8.172, 2.74, 8.448], [4.101, 6.746, 9.702], [6.782, 9.515, 9.774], [4.037, 1.461, 9.705], [6.65, 4.124, 9.625], [9.663, 6.815, 9.837], [1.388, 9.637, 9.662], [9.565, 1.325, 9.754], [1.456, 3.978, 9.719], [3.218, 4.939, 10.938], [5.336, 8.197, 11.066], [2.266, 0.535, 10.919], [4.927, 3.251, 10.939], [9.145, 5.54, 11.744], [11.179, 8.145, 11.045], [8.069, 10.974, 11.089], [0.536, 2.197, 10.953], [8.756, 10.25, 12.188], [7.134, 11.952, 11.71], [10.493, 8.751, 12.213], [5.327, 2.876, 12.323], [6.072, 7.471, 12.127], [10.449, 5.627, 12.664], [7.967, 6.059, 12.675], [7.334, 5.216, 10.374], [-1.924, 3.957, 11.624], [12.239, 7.24, 11.561], [4.352, 9.099, 11.728], [2.839, 5.298, 12.332], [0.23, 2.55, 12.364], [2.624, 0.13, 12.307]], "held_atoms": [0, 1, 2, 3, 4, 5, 6, 7, 8, 9, 10, 11, 12, 13, 14, 15, 16, 17, 18, 19, 20, 21, 22, 23, 24, 25, 26, 27, 28, 29, 30, 31], "kicked_atoms": [68], "direction_of_the_kick": [0, 0, 1], "moves_of_over_0.2_Å_by_the_end_of_the_trial_at_10.64_eV": {"Si 59": [0.15, -0.01, 0.15], "Si 60": [0.02, 0.19, -0.32], "Si 61": [-0.09, -0.12, 0.17], "Si 68": [0.05, -0.55, 3.6], "Si 69": [-0.2, -0.13, 0.17], "H 74": [-0.22, -0.17, 0.17], "H 76": [0.22, -0.18, -0.1], "F 77": [-0.01, 0.03, 3.66], "F 78": [0.24, -0.11, 3.73], "H 79": [0.33, -0.25, 0.27], "F 80": [0.23, 0.94, 1.87], "H 81": [-0.33, -0.26, 0.19], "H 82": [0.2, -0.16, 0.28]}}, "run_times": ["r²SCAN relaxation in VASP (86 atoms): 372 s on 32 vCPUs (Intel Xeon).", "single point in VASP (r²SCAN), 10 runs (82 to 86 atoms): 59 to 2,848 s each on 32 vCPUs (AMD EPYC, Intel Xeon).", "single points of a free atom or molecule in VASP, in several spin states (r²SCAN), 7 runs (1 to 4 atoms): 33 to 268 s each on 16 vCPUs (AMD EPYC, Intel Xeon).", "a leg of a r²SCAN trajectory in VASP, 47 runs (86 atoms): 1,037 to 6,556 s each on 32 vCPUs (AMD EPYC, Intel Xeon).", "single points in VASP (r²SCAN, r²SCAN+rVV10, PBEsol, RPBE), 2 runs (85 to 86 atoms): 140 to 526 s each on 32 vCPUs (AMD EPYC).", "single points of a free atom or molecule in VASP, in several spin states (r²SCAN, r²SCAN+rVV10, PBEsol, RPBE) (1 atoms): 51 s on 16 vCPUs (AMD EPYC).", "r²SCAN single point in VASP, with Bader's charges by critic2 (86 atoms): 120 s on 32 vCPUs (AMD EPYC).", "single points in VASP (r²SCAN, HSE06), 2 runs (85 to 86 atoms): 586 to 2,776 s each on 32 vCPUs (AMD EPYC, Intel Xeon).", "single points of a free atom or molecule in VASP, in several spin states (r²SCAN, HSE06) (1 atoms): 46 s on 16 vCPUs (AMD EPYC)."]}